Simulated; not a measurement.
{"formula": "MnPtSn", "space_group": "F-43m", "property": "relaxed structure and ground state", "method": {"name": "BEEF-vdW", "program": "VASP 6.6.1", "in_general": "The crystal is relaxed with density functional theory in VASP, a plane-wave PAW code, using BEEF-vdW, a nonlocal van der Waals functional that was trained on molecules, solids and surfaces, with spin. DFT starts from a learned potential's guess (PET-MAD or PET-OMat) where that lies near the starting structure, and from the starting structure too where the guess goes far. A few collinear magnetic orders are tried wherever a moment survives, and the relaxation keeps the starting symmetry unless such an order lowers it. All this is at 0 K, for perfectly ordered crystals, without zero-point energy, spin–orbit coupling or a Hubbard U. VASP gives the energies, forces and stresses, and our own optimiser moves the atoms and the cell, with the stress corrected for the finite cutoff."}, "caution": "Some of these results are doubtful; see the notes after them.", "values": {"volume_Å3_per_atom": 20.71, "density_g_per_cm3": 9.86, "formation_energy_eV_per_atom": -0.35, "band_gap_eV": 0.0, "magnetic_order": "ferromagnetic", "net_spin_moment_μB_per_formula_unit": 3.88, "largest_atomic_spin_moment_μB": 3.95}, "structure": {"cell": {"a": 6.287}, "sites": [["Mn", "4a", 0, 0, 0], ["Pt", "4c", 0.25, 0.25, 0.25], ["Sn", "4b", 0.5, 0.5, 0.5]], "relaxed_in": "BEEF-vdW", "starting_structure": "a measured one from the Crystallography Open Database", "before_relaxation": {"space_group": "F-43m", "cell": {"a": 6.263}, "sites": [["Mn", "4a", 0, 0, 0], ["Pt", "4c", 0.25, 0.25, 0.25], ["Sn", "4b", 0.5, 0.5, 0.5]]}}, "measured": ["Measured at an unlisted temperature: a = 6.263 Å (Masumoto and Watanabe, Transactions of the Japan Institute of Metals, 1973; COD 1522488). The relaxed volume is 1.1% larger."], "notes_on_the_results": {"notes": ["Relaxed MnPtSn: space group F-43m, 3 atoms in the primitive cell, 20.71 Å³ per atom, 9.86 g/cm³", "Neighbours: Mn has 4 Pt at 2.72 Å and 6 Sn at 3.14 Å. Pt has 4 Mn at 2.72 Å and 4 Sn at 2.72 Å. Sn has 4 Pt at 2.72 Å and 6 Mn at 3.14 Å.", "Formation energy: −0.350 eV per atom, from α-Mn (space group I-43m, taken as ferrimagnetic, unlike the real metal), fcc Pt (space group Fm-3m, ferromagnetic in BEEF-vdW, unlike the real metal) and grey Sn (space group Fd-3m).", "Magnetism: ferromagnetic, with a net moment of 3.88 μB per formula unit (μ₀M = 0.729 T). The moments within atomic spheres, whose radii are about 0.4 of each atom's shortest bond and so grow with it, are Mn 3.95, Pt 0.06, Sn −0.08 μB.", "This is the lowest state found from five collinear starts. On the structure relaxed from parallel spins, rougher runs with fewer k-points give the states these energies in meV per Mn, by the share of Mn–Mn pairs that are opposed: parallel, 0; 1/4 at 4.45 Å and half at 6.29 Å, +4.1; half at 4.45 Å and all at 6.29 Å, +42; 2/3 at 4.45 Å and 1/3 at 6.29 Å, +57. With each relaxed and with the full k-points, the best other state lies 11.6 meV per Mn higher. The best other state turns over less often than the simplest orders do, as with two layers up and two down, or unevenly, as with one spin in four. The lowest of those simplest orders lies at +45 meV per Mn with the full k-points. The list leaves out further states, from +91 up.", "By our own fit to the orders' energies, the couplings compete. So a non-collinear order, which this search leaves out, may be lower.", "Band gap (BEEF-vdW): none, so it is a metal. The density of states at the Fermi level, averaged over about 0.1 eV, is 0.69 per eV per atom. Its spin polarisation is 33%, in favour of the minority spin."], "on_the_method": {"caveats": ["By our own fit to the orders' energies, the couplings compete. So a non-collinear order, which this search leaves out, may be lower."]}}, "run_times": {"this_calculation": ["VASP, BEEF-vdW single point, 11 runs (spin-polarised): from 19 s (3 atoms, 4×4×4 k-mesh, light settings) to 50 min (12 atoms, 196 k-points) on 16 vCPUs, summing to 83 min.", "The learned potential PET-OMat, finite-difference Hessian to precondition DFT's relaxation, 5 runs: from 12 s (6 atoms) to 15 s (3 atoms) on 4 vCPUs (AMD EPYC), summing to 68 s.", "VASP, BEEF-vdW relaxation, 6 runs (spin-polarised): from 69 s (3 atoms, 7×7×7 k-mesh, 3 steps) to 51 min (12 atoms, 100 k-points, 3 steps) on 16 vCPUs, summing to 1.7 h.", "VASP, BEEF-vdW single point with band energies (3 atoms, 12×12×12 k-mesh, bands at 72 k-points, spin-polarised): 1.9 min on 16 vCPUs (AMD EPYC).", "Together these used 51 vCPU-hours."]}}